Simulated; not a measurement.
{"formula": "Nb4CoP", "space_group": "P4/mcc", "property": "phonon spectrum", "method": {"name": "harmonic phonons by finite displacements in r²SCAN", "program": "The DFT code for the forces and phonopy 4.13 for the interpolation, with our own scripts for the force constants and sums", "known_error": "In our tests on crystals that r²SCAN makes metals without moments, the entropy at 298 K was typically 2% from the measured one and at worst 13% too low (13 crystals), the highest optical frequency at Γ, without any longitudinal shift, typically 4% and at worst 14% (14), and the zone's boundary wasn't tested."}, "notes": ["The force constants are from frozen waves at 7 distinct wavevectors, on a superlattice that is at least 15 Å across.", "The electrons are smeared by 0.15 eV, which weakens any anomaly that comes from the Fermi surface.", "The sums over the modes are given whether or not the crystal survives to each temperature, and leave out anharmonicity, thermal expansion and the electrons' part.", "The k-points can move a metal's low modes far: in our tests a denser mesh raised one by half in one metal, and made a large imaginary one real in another.", "An instability that the Fermi surface causes between the calculated wavevectors could be missed, as could a weak one to a uniform strain.", "The Debye temperature is that of a Debye spectrum with the same mean frequency, and can lie far from the usual one, which rests on the sound waves.", "The dispersion's lines are in the reciprocal axes of the conventional cell, and run from Γ up to the wave that doubles the primitive cell. A point with * is interpolated, which is least sure for the lowest branches, and can make a real mode imaginary.", "The remaining notes are on the crystal's structure and ground state.", "r²SCAN puts the magnetic metals Cr, Fe and Co too low in energy beside many of their compounds, so one that has been made can seem unstable, most of all where that element is among its competing phases."], "structure": {"cell": {"a": 6.122, "c": 4.998}, "sites": [["Nb", "8m", 0.1576, 0.3339, 0], ["Co", "2a", 0, 0, 0.25], ["P", "2c", 0.5, 0.5, 0.25]], "relaxed_in": "r²SCAN", "starting_structure": "a measured one from the Crystallography Open Database"}, "values": {"has_imaginary_modes": false, "highest_frequency_cm-1": 349, "optical_frequencies_at_gamma_cm-1": [117, 117, 136, 139, 139, 159, 159, 161, 162, 162, 169, 169, 170, 170, 173, 176, 181, 201, 210, 217, 217, 218, 224, 231, 242, 242, 242, 312, 336, 337, 337, 349, 349], "frequencies_at_zone_boundary_cm-1": {"X": [84, 87, 92, 100, 118, 133, 142, 143, 145, 148, 154, 154, 163, 168, 172, 173, 174, 174, 178, 185, 199, 201, 210, 214, 220, 224, 236, 243, 244, 244, 324, 330, 333, 339, 345, 348], "Z": [101, 101, 101, 101, 128, 128, 146, 146, 146, 146, 158, 158, 158, 158, 158, 158, 180, 180, 187, 187, 200, 200, 232, 232, 238, 238, 238, 238, 269, 269, 289, 289, 332, 332, 332, 332], "M": [102, 102, 106, 117, 121, 125, 125, 126, 139, 153, 153, 159, 159, 170, 173, 175, 176, 185, 192, 199, 199, 207, 211, 211, 215, 218, 218, 239, 244, 244, 319, 326, 336, 336, 345, 345], "R": [112, 112, 118, 118, 133, 133, 136, 136, 145, 145, 146, 146, 162, 162, 167, 167, 180, 180, 197, 197, 209, 209, 214, 214, 232, 232, 235, 235, 268, 268, 291, 291, 331, 331, 332, 332], "A": [115, 115, 116, 116, 123, 123, 123, 123, 146, 146, 146, 146, 158, 158, 169, 169, 195, 195, 204, 204, 204, 204, 214, 214, 230, 230, 230, 230, 269, 269, 291, 291, 332, 332, 332, 332]}, "dispersion_cm-1": {"(ζ, 0, 0)": {"ζ = 0": [0, 0, 0, 117, 117, 136, 139, 139, 159, 159, 161, 162, 162, 169, 169, 170, 170, 173, 176, 181, 201, 210, 217, 217, 218, 225, 231, 242, 242, 242, 312, 336, 337, 337, 349, 349], "ζ = 1/4*": [48, 49, 86, 111, 123, 128, 134, 142, 144, 151, 159, 161, 161, 161, 169, 172, 174, 178, 184, 186, 203, 204, 213, 216, 221, 222, 233, 243, 243, 243, 317, 334, 335, 338, 347, 349], "ζ = 1/2": [84, 87, 92, 100, 118, 133, 142, 143, 145, 148, 154, 154, 163, 168, 172, 173, 174, 174, 178, 185, 199, 201, 210, 214, 220, 224, 236, 243, 244, 244, 324, 330, 333, 339, 345, 348]}, "(ζ, ζ, 0)": {"ζ = 0": [0, 0, 0, 117, 117, 136, 139, 139, 159, 159, 161, 162, 162, 169, 169, 170, 170, 173, 176, 181, 201, 210, 217, 217, 218, 225, 231, 242, 242, 242, 312, 336, 337, 337, 349, 349], "ζ = 1/4*": [68, 69, 112, 117, 121, 123, 130, 137, 144, 149, 154, 159, 160, 164, 172, 173, 175, 176, 176, 195, 204, 207, 215, 216, 216, 218, 230, 242, 243, 244, 318, 331, 336, 337, 345, 349], "ζ = 1/2": [102, 102, 106, 117, 121, 125, 125, 126, 139, 153, 153, 159, 159, 170, 173, 175, 176, 185, 192, 199, 199, 207, 211, 211, 215, 218, 218, 239, 244, 244, 319, 326, 336, 336, 345, 345]}, "(0, 0, ζ)": {"ζ = 0": [0, 0, 0, 117, 117, 136, 139, 139, 159, 159, 161, 162, 162, 169, 169, 170, 170, 173, 176, 181, 201, 210, 217, 217, 218, 225, 231, 242, 242, 242, 312, 336, 337, 337, 349, 349], "ζ = 1/4*": [58, 58, 101, 117, 117, 139, 139, 140, 146, 149, 152, 152, 163, 163, 169, 169, 171, 178, 188, 191, 204, 212, 219, 226, 226, 226, 228, 243, 243, 262, 305, 321, 332, 332, 344, 344], "ζ = 1/2": [101, 101, 101, 101, 128, 128, 146, 146, 146, 146, 158, 158, 158, 158, 158, 158, 180, 180, 187, 187, 200, 200, 232, 232, 238, 238, 238, 238, 269, 269, 289, 289, 332, 332, 332, 332]}}, "density_of_states": {"bin_width_cm-1": 20, "percent_of_modes": [0, 0, 0, 1, 2, 7, 9, 14, 14, 7, 11, 10, 5, 1, 2, 3, 9, 3]}, "mean_frequency_cm-1": 199, "mean_frequency_by_element_cm-1": {"Nb": 168, "Co": 220, "P": 302}, "debye_temperature_of_the_mean_frequency_K": 382, "widest_gap_cm-1": 0, "zero_point_energy_meV_per_atom": 37.1, "vibrational_free_energy_meV_per_atom": {"50 K": 37, "100 K": 35, "200 K": 20, "298 K": -5, "600 K": -123, "1000 K": -339}, "vibrational_entropy_J_per_K_mol_atoms": {"50 K": 1.5, "100 K": 7.7, "200 K": 19.9, "298 K": 28.7, "600 K": 45.3, "1000 K": 57.9}, "isochoric_heat_capacity_J_per_K_mol_atoms": {"50 K": 4.5, "100 K": 13.6, "200 K": 20.8, "298 K": 22.9, "600 K": 24.4, "1000 K": 24.8}, "isochoric_specific_heat_at_298_K_J_per_g_K": 0.298, "mean_on_site_force_constant_N_per_m": {"Nb": 168, "Co": 179, "P": 173}, "rms_displacement_along_one_axis_at_298_K_Å": {"Nb": 0.062, "Co": 0.061, "P": 0.065}, "rms_displacement_along_one_axis_at_0_K_Å": {"Nb": 0.034, "Co": 0.038, "P": 0.044}, "rms_displacement_by_axis_at_298_K_Å": {"Nb": {"c": 0.065, "perpendicular to c": 0.061}, "Co": {"c": 0.055, "perpendicular to c": 0.064}, "P": {"c": 0.067, "perpendicular to c": 0.064}}}, "ground_state": {"method": "r²SCAN", "program": "dft", "energy_above_hull_meV_per_atom": 74, "magnetic_order": "none"}, "notes_on_the_results": {"notes": ["The zone's boundary is listed only where a wave doubles the cell. The softest mode there has 83% of its kinetic energy on Nb and 16% on Co, and moves the atoms mostly along c.", "The spectrum has no gap wider than 6 cm⁻¹."]}, "run_times": {"this_property": ["r²SCAN single point (12 atoms, 512 k-points): 25 s on 4 vCPUs (AMD EPYC).", "r²SCAN single point, 38 runs: from 33 s (12 atoms, 512 k-points) to 4.4 min (48 atoms, 128 k-points) on 16 vCPUs, summing to 68 min.", "phonopy, phonon spectrum and thermal properties from given force constants (12 atoms): 1 s on 4 vCPUs (Intel Xeon).", "phonopy, phonon density of states from given force constants (12 atoms): 1 s on 4 vCPUs (Intel Xeon).", "phonopy, phonon dispersion from given force constants (12 atoms): 2 s on 4 vCPUs (Intel Xeon).", "Together these used 18 vCPU-hours."]}}